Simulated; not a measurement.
{"formula": "Ca2Pt4Zn3", "space_group": "Cmce", "property": "optical response and colour of a metal", "method": {"name": "r²SCAN", "program": "dft", "known_error": "In our tests on 21 metals, its reflectance near 633 nm missed the measured one by 4 percentage points in the median, but by 19 to 28 in copper, TiN and AuAl₂, and in an earlier test by 38 in VN."}, "notes": ["The spectrum is that of independent particles, without local fields or spin–orbit coupling. The free electrons' damping isn't calculated, but taken as 0.1 eV. The transitions between bands are smeared by 0.1 eV, and their lifetimes, which would smooth peaks and dips, are left out.", "A reflectance is a flat surface's at normal incidence, and the colour is that of its mirror reflection in daylight. They and ε are means over polarisations. The film is free-standing and has that mean ε, and the sunlight is AM1.5G. The sphere is far smaller than the wavelength, and a value for a range is a mean over photon energy.", "The lowest plasmon is taken as the first energy at which ε₁ rises through zero with an ε₂ under 2, or under 5 if that zero is sharp. The strongest peak of energy loss can lie far higher. Over 8 eV ε₁ often grazes zero, so the plasmon can be many eV wide, and another zero could have counted. Its energy hasn't been tested against measurement."], "values": {"unscreened_plasma_energy_of_free_electrons_eV": 3.48, "least_unscreened_plasma_energy_over_polarisations_eV": 3.17, "polarisation_of_plasmon_and_onset": "along c", "lowest_plasmon_eV": 12.15, "interband_onset_eV": null, "reflectance_percent": {"450 nm": 54, "550 nm": 57, "633 nm": 59, "650 nm": 60}, "permittivity_at_633_nm": {"ε1": -5.6, "ε2": 19}, "interband_ε2": {"0.5 eV": 105, "0.75 eV": 56, "1 eV": 35, "1.25 eV": 28, "1.5 eV": 25, "2 eV": 19, "3 eV": 11, "5 eV": 5.2}, "plasmonic_quality_−ε1/ε2_at_633_nm": 0.29, "colour_CIELAB": {"L*": 80, "a*": 0, "b*": 3, "C*": 3}, "sunlight_absorbed_by_an_opaque_piece_percent": 38, "daylight_through_a_10_nm_film_percent": 25, "width_of_hyperbolic_range_eV": 0.0, "absorption_of_a_small_sphere_in_water_um2_per_um3": {"400 to 700 nm": 19, "700 to 1350 nm": 5.2}, "mean_interband_ε2_from_800_to_2500_nm": 45}, "structure": {"cell": {"a": 5.581, "b": 15.348, "c": 7.394}, "sites": [["Ca", "8f", 0, 0.1031, 0.4063], ["Pt", "8e", 0.25, 0.4323, 0.25], ["Pt", "8f", 0, 0.1737, 0.0181], ["Zn", "4a", 0, 0, 0], ["Zn", "8e", 0.25, 0.2638, 0.25]], "relaxed_in": "r²SCAN", "starting_structure": "a calculated one from the Alexandria database"}, "ground_state": {"method": "r²SCAN", "program": "dft", "energy_above_hull_meV_per_atom": 33, "magnetic_order": "none"}, "notes_on_the_results": {"notes": ["The free electrons' plasma energy is 3.48 eV (3.2 along a, 3.5 along b and 3.7 along c). The plasmon is given for light polarised along c, where the crystal conducts best. That polarisation's ε₁ first rises through zero at 7.07 eV, but with an ε₂ of 3.3 that is too damped to count as a plasmon. With such a loss a zero counts only if its width is under a fifth of its energy, and this one's width is 5.35 eV. The lowest zero that is sharp, or has little loss, is the plasmon at 12.15 eV.", "For light polarised along c, the ε₂ of the transitions between bands is already over 1 at 0.3 eV, the lowest energy that is looked at, so no onset is given. A clear window, in which it stays under 1 just above the plasmon, is looked for only where the plasmon lies under 5 eV.", "At 633 nm, depending on the polarisation, it reflects 59% along a, 58% along b and 62% along c, a contrast of 5 points by the unrounded values.", "The absorption of a small sphere of it in water has no strong, clear peak between 0.5 and 5 eV, but rises to 86 μm² per μm³ by 5 eV. The sphere's plasmon needs ε₁ near −3.5 and a small ε₂.", "From 6.84 eV to 7.40 eV, ε₁ is negative for one polarisation and positive for another, and that is the widest of several such stretches. But to count as hyperbolic it has to be larger in size than ε₂ in both, and no such range is 0.05 eV wide. Within that stretch it comes nearest at 7.07 eV, where ε is 0.32 + 3.5i along a, −0.28 + 3.0i along b and 0.00 + 3.3i along c."]}, "run_times": {"this_property": ["r²SCAN single point with independent-particle optics (18 atoms, 192 k-points, 96-point k-mesh for the optics, 283 bands, k·p interpolation between the k-points): 85 s on 16 vCPUs (AMD EPYC)."]}}